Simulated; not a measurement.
{"formula": "Sr2In5Ga3", "space_group": "P-4m2", "property": "plasma frequency and Fermi velocity", "method": {"name": "r²SCAN", "program": "The DFT code and BoltzTraP2 26.3.1", "known_error": "In our tests on 28 metals, its plasma frequencies missed the measured ones by 13% in the median and were mostly too high, most of all in the magnets Fe and FeSn, at 1.7 and 2.6 times the measured."}, "notes": ["The sums over the Fermi surface are at 300 K, without spin–orbit coupling. The plasma frequency is Drude's, unscreened. All electrons are taken to have one mean free path λ, which isn't calculated. Correlations that make electrons heavier are left out."], "caution": "Some of these results are doubtful; see the notes after them.", "structure": {"cell": {"a": 4.75, "c": 11.53}, "sites": [["Sr", "2g", 0, 0.5, 0.2678], ["In", "1a", 0, 0, 0], ["In", "1b", 0.5, 0.5, 0], ["In", "1c", 0.5, 0.5, 0.5], ["In", "2g", 0, 0.5, 0.8489], ["Ga", "1d", 0, 0, 0.5], ["Ga", "2g", 0, 0.5, 0.6197]], "relaxed_in": "r²SCAN", "starting_structure": "a calculated one from the Alexandria database"}, "values": {"plasma_frequency_eV": 3.58, "rms_fermi_velocity_1e5_m_per_s": 8.11, "resistivity_times_mean_free_path_1e-16_ohm_m2": 33.7, "lowest_plasma_frequency_eV": 2.03, "highest_plasma_frequency_eV": 4.14, "resistivity_times_mean_free_path_along_best_axis_1e-16_ohm_m2": 25.6, "resistivity_times_mean_free_path_along_worst_axis_1e-16_ohm_m2": 92.0}, "ground_state": {"method": "r²SCAN", "program": "dft", "energy_above_hull_meV_per_atom": 24, "magnetic_order": "none"}, "notes_on_the_results": {"notes": ["The plasma frequency is 4.14 eV in the ab plane and 2.03 along c, with a root mean square of 3.58. On their own k-mesh, these sums have 0.19 states per eV and atom at the Fermi level.", "The resistivity times λ is 25.6 × 10⁻¹⁶ Ω m² in the ab plane and 92.0 along c, with a harmonic mean of 33.7.", "A check of the slopes at some points suggests that the interpolation makes the plasma frequency about 5% too low."]}, "run_times": {"this_property": ["r²SCAN single point with band energies (10 atoms, 196 k-points, bands at 40 k-points): 27 s on 4 vCPUs (AMD EPYC).", "r²SCAN single point with band energies, 16 runs (10 atoms, 196 k-points): from 14 s (bands at 92 k-points) to 2.1 min (bands at 2,335 k-points) on 16 vCPUs (AMD EPYC), summing to 15 min.", "BoltzTraP2, band interpolation and Boltzmann transport, 5 runs (10 atoms, 5 bands): from 4 s (40 irreducible k-points) to 21 s (1,260 irreducible k-points) on 4 vCPUs (AMD EPYC), summing to 51 s.", "BoltzTraP2, band interpolation and Boltzmann transport, 2 runs (10 atoms, 5 bands): 59 s (3,410 irreducible k-points) and 7.8 min (9,338 irreducible k-points) on 32 vCPUs (AMD EPYC).", "Together these used 8.9 vCPU-hours."]}}